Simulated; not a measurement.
{"material": "amorphous Ta₁O₁.₅₂N₀.₆₅ on monolayer MoS₂", "family": "amorphous insulators on monolayer channels", "design": {"channel": "MoS2", "host": "Ta", "guest": null, "share": 0.5, "nitrogen": 0.3}, "what": "one periodic stack of amorphous Ta₁O₁.₅₂N₀.₆₅ and monolayer MoS₂, with two interfaces", "formula": "Mo12Ta35H8N23O57S24", "method": "A stack is periodic, with one perfect trigonal prismatic sheet of 12 formula units between the two faces of a film of the insulator. The film was melted and quenched alone by the learned potential PET-MAD, with every mass set to 25 u, and four hydrogens on each face, which extra anions balance (two H₂O in an oxide). Restraints kept it within 21 Å, the anions apart, and each hydrogen on an anion near its face. That potential, with D3's dispersion, laid the sheet on the film and set the stack's height. Then r²SCAN+rVV10 relaxed its atoms for up to about eight steps at Γ, and r²SCAN at one other k-point lined up the sheet and the film's middle by the potentials at their atoms. The insulator's edges are medians over 6 cells of the glass alone, which PET-MAD quenched and r²SCAN relaxed. They are from PBE0 with 1/ε∞ of exact exchange, in one snapshot of PET-MAD's zero-point and 300 K vibrations. The sheet is cut from the 2H crystal, as r²SCAN+rVV10 relaxes that. Its edges are the free sheet's in HSE06, each moved as spin–orbit coupling moves r²SCAN's. The code is our DFT code, but for the crystal, the spin–orbit shifts and the glass's ε∞, which are VASP's.", "check_against_measurements": {"summary": "This method failed its check, against 20 barriers for holes by photoemission on MoS₂ and WS₂ of one or more layers. A change of insulator was 1.31 eV off (root mean square), where 0.5 was allowed and predicting no change gives 1.28. The values were 1.0 eV off, and the worst, one each of TiO₂ and ZnO, 2.5 eV. Three changes of channel on silica were 0.95 eV off, against 0.57. Six conduction edges by internal photoemission were from 0.4 eV too low to 1.4 eV too high. These figures are from before hydrogen was tethered to the anions in the melt. The channel's gap, which the barrier for electrons subtracts, is unchecked, as are the density, the permittivity and the bonds.", "properties": {}}, "caveats": ["The barriers rest on the dipoles of the film's faces, which the potential and the assumed amount of hydrogen set, and the standard errors leave that out. The potential feels no long-range field, and nothing keeps a film unpolarised. So a stack's barriers are for the film's middle, between faces whose own can differ by 2 eV. An insulator that is grown on a sheet may meet it quite differently, and its screening of the sheet's gap isn't included.", "A stack has a gap if r²SCAN gives it over 0.3 eV at its one k-point. The others are averaged in, and the mean is unsound if they are the majority.", "By our own rule, a cell is partly crystallised if its cations' strongest Bragg peak is over half a perfect crystal's. Glassy ones have 0.15 to 0.4 of it, and some lie between.", "The hybrid's gaps of these glasses can miss those of real films by about 2 eV either way. Silica's is 9.9 eV against a measured 8.9 (Afanas'ev and Stesmans, 2000).", "The quick quench leaves defects in some films, such as molecules of water, or silicon with under four anions."], "this_stack": {"electron_barrier_ev": 0.534, "hole_barrier_ev": 1.183, "r2scan_gap_at_one_k_point_ev": 1.798}, "mean_of_all_stacks": {"electron_barrier_ev": 0.726, "hole_barrier_ev": 0.997, "percent_with_a_gap": 93.75}, "partly_crystallised": false, "strongest_bragg_peak_of_the_cations": 0.183, "closest_pair_across_without_hydrogen": {"atoms": "S–O", "angstrom": 2.94}, "hydrogens_on_no_anion": 0, "quench_ps": 14.1, "structure_from_learned_potential": {"lattice_angstrom": [[11.0, 0.0, 0.0], [-5.5, 9.526, 0.0], [0.0, 0.0, 27.336]], "sites_fractional": [["Mo", 0.1827, 0.6588, 0.0618], ["S", 0.8469, 0.324, 0.0051], ["S", 0.8495, 0.3259, 0.1187], ["Mo", 0.3497, 0.9923, 0.0635], ["S", 0.0149, 0.6585, 0.0053], ["S", 0.0149, 0.6559, 0.1188], ["Mo", 0.1817, 0.1585, 0.0622], ["S", 0.849, 0.8249, 0.0055], ["S", 0.8471, 0.8259, 0.1188], ["Mo", 0.3493, 0.4927, 0.0618], ["S", 0.0155, 0.1578, 0.0048], ["S", 0.0148, 0.1584, 0.1184], ["Mo", 0.5166, 0.826, 0.0625], ["S", 0.1824, 0.4925, 0.0047], ["S", 0.1826, 0.4927, 0.1183], ["Mo", 0.5162, 0.3267, 0.0629], ["S", 0.1825, 0.9897, 0.0068], ["S", 0.1812, 0.9923, 0.1195], ["Mo", 0.6818, 0.6578, 0.0622], ["S", 0.3494, 0.325, 0.0054], ["S", 0.3475, 0.3262, 0.119], ["Mo", 0.8485, 0.9922, 0.0618], ["S", 0.5166, 0.6602, 0.0053], ["S", 0.5154, 0.6586, 0.119], ["Mo", 0.6823, 0.1587, 0.0627], ["S", 0.3503, 0.8275, 0.0058], ["S", 0.3492, 0.8245, 0.1195], ["Mo", 0.8472, 0.4909, 0.0619], ["S", 0.5151, 0.1587, 0.0065], ["S", 0.5173, 0.1614, 0.1201], ["Mo", 0.0143, 0.8238, 0.0628], ["S", 0.6813, 0.4916, 0.0053], ["S", 0.6833, 0.4932, 0.1192], ["Mo", 0.015, 0.3249, 0.0617], ["S", 0.6818, 0.9926, 0.0055], ["S", 0.6834, 0.9926, 0.1191], ["Ta", 0.4755, 0.7534, 0.4621], ["N", 0.7053, 0.8041, 0.4829], ["O", 0.8225, 0.4834, 0.3443], ["Ta", 0.4951, 0.441, 0.4257], ["Ta", 0.7551, 0.6659, 0.4989], ["O", 0.1633, 0.7347, 0.7503], ["Ta", 0.5309, 0.2146, 0.2398], ["O", 0.4166, 0.9652, 0.3287], ["O", 0.9366, 0.1462, 0.5314], ["Ta", 0.1189, 0.0631, 0.7257], ["N", 0.3869, 0.7211, 0.8087], ["Ta", 0.8828, 0.994, 0.4884], ["O", 0.6881, 0.7001, 0.6543], ["O", 0.0967, 0.1322, 0.3644], ["N", 0.5833, 0.8325, 0.3994], ["O", 0.5554, 0.9467, 0.5075], ["Ta", 0.6534, 0.5453, 0.7131], ["O", 0.6558, 0.6027, 0.3927], ["Ta", 0.5591, 0.3655, 0.5924], ["O", 0.0585, 0.6868, 0.3863], ["N", 0.2413, 0.7666, 0.2497], ["O", 0.2981, 0.7363, 0.4492], ["O", 0.021, 0.8846, 0.8429], ["O", 0.0778, 0.166, 0.6805], ["Ta", 0.345, 0.8479, 0.7717], ["O", 0.0523, 0.0182, 0.4646], ["N", 0.1867, 0.9493, 0.6842], ["Ta", 0.8524, 0.8224, 0.7998], ["N", 0.1607, 0.4411, 0.7388], ["Ta", 0.8598, 0.0555, 0.6805], ["N", 0.7474, 0.3153, 0.2435], ["O", 0.4568, 0.0111, 0.7297], ["Ta", 0.978, 0.3118, 0.4868], ["N", 0.5368, 0.7869, 0.2944], ["N", 0.3388, 0.2068, 0.72], ["O", 0.6615, 0.9311, 0.6774], ["Ta", 0.458, 0.4087, 0.2817], ["O", 0.1865, 0.4364, 0.6265], ["O", 0.025, 0.5144, 0.4846], ["O", 0.205, 0.1032, 0.9078], ["N", 0.7957, 0.9707, 0.3392], ["N", 0.8601, 0.7779, 0.3366], ["O", 0.4148, 0.2061, 0.8393], ["O", 0.4065, 0.1169, 0.4993], ["O", 0.8525, 0.6018, 0.7189], ["Ta", 0.0749, 0.2748, 0.2566], ["Ta", 0.0359, 0.7289, 0.7007], ["O", 0.7765, 0.6584, 0.8387], ["N", 0.86, 0.1085, 0.4406], ["O", 0.3278, 0.0582, 0.2272], ["O", 0.7138, 0.7185, 0.7523], ["Ta", 0.8417, 0.7703, 0.606], ["Ta", 0.7159, 0.0369, 0.3904], ["O", 0.6247, 0.2871, 0.5504], ["O", 0.1657, 0.8668, 0.4821], ["O", 0.8834, 0.9539, 0.6283], ["Ta", 0.5032, 0.1394, 0.3658], ["Ta", 0.0989, 0.6892, 0.4526], ["O", 0.301, 0.9324, 0.8234], ["O", 0.001, 0.857, 0.7476], ["Ta", 0.2047, 0.032, 0.8452], ["N", 0.4956, 0.2525, 0.3056], ["Ta", 0.4436, 0.8772, 0.2739], ["N", 0.9938, 0.3333, 0.3082], ["O", 0.7182, 0.5891, 0.5705], ["N", 0.0046, 0.0719, 0.2589], ["N", 0.6928, 0.1687, 0.344], ["N", 0.2949, 0.271, 0.4468], ["O", 0.1284, 0.9306, 0.3086], ["O", 0.589, 0.4868, 0.4869], ["O", 0.3669, 0.4094, 0.3606], ["O", 0.9012, 0.0109, 0.742], ["N", 0.5083, 0.367, 0.2202], ["Ta", 0.1691, 0.8977, 0.2472], ["O", 0.4452, 0.1835, 0.6236], ["Ta", 0.0699, 0.4108, 0.6786], ["O", 0.2755, 0.3774, 0.2656], ["O", 0.3717, 0.4488, 0.8077], ["O", 0.7901, 0.2653, 0.4937], ["Ta", 0.1995, 0.3021, 0.3961], ["Ta", 0.9779, 0.986, 0.3197], ["O", 0.9024, 0.8371, 0.5418], ["Ta", 0.3447, 0.5616, 0.7594], ["Ta", 0.3912, 0.2952, 0.7874], ["N", 0.8895, 0.6684, 0.4542], ["N", 0.4708, 0.5527, 0.7102], ["Ta", 0.5888, 0.1252, 0.4942], ["Ta", 0.5261, 0.7273, 0.6723], ["O", 0.5954, 0.5859, 0.2996], ["Ta", 0.2485, 0.061, 0.4593], ["N", 0.5744, 0.0898, 0.4264], ["O", 0.153, 0.3977, 0.5292], ["O", 0.0849, 0.3628, 0.4265], ["O", 0.9995, 0.8035, 0.2131], ["Ta", 0.3112, 0.4999, 0.5679], ["O", 0.4108, 0.4016, 0.5735], ["Ta", 0.6552, 0.7634, 0.3416], ["O", 0.6392, 0.4344, 0.6557], ["O", 0.8854, 0.2405, 0.6751], ["O", 0.4129, 0.6476, 0.5262], ["Ta", 0.8574, 0.6436, 0.3797], ["O", 0.052, 0.57, 0.6737], ["O", 0.4232, 0.6664, 0.6174], ["O", 0.4255, 0.5739, 0.4384], ["N", 0.556, 0.0282, 0.2296], ["O", 0.5467, 0.3138, 0.4019], ["N", 0.1791, 0.1369, 0.7935], ["O", 0.978, 0.7453, 0.6336], ["O", 0.3081, 0.0485, 0.3989], ["Ta", 0.8243, 0.3324, 0.309], ["O", 0.3972, 0.7432, 0.7175], ["Ta", 0.3776, 0.0868, 0.6841], ["O", 0.5855, 0.4117, 0.7635], ["O", 0.785, 0.9291, 0.8317], ["O", 0.0265, 0.325, 0.2018], ["H", 0.1785, 0.6607, 0.2522], ["H", 0.9381, 0.8196, 0.1923], ["H", 0.6567, 0.0527, 0.2233], ["H", 0.8092, 0.3316, 0.2136], ["H", 0.3886, 0.7112, 0.8456], ["H", 0.6946, 0.5726, 0.8286], ["H", 0.8074, 0.0195, 0.8191], ["H", 0.2805, 0.1837, 0.9238]]}, "structure_after_r2scan": {"lattice_angstrom": [[11.0, 0.0, 0.0], [-5.5, 9.526, 0.0], [0.0, 0.0, 27.336]], "sites_fractional": [["Mo", 0.1833, 0.6451, 0.0614], ["S", 0.8492, 0.311, 0.0044], ["S", 0.85, 0.3121, 0.1184], ["Mo", 0.3501, 0.9785, 0.0627], ["S", 0.0163, 0.6451, 0.0044], ["S", 0.016, 0.6433, 0.1187], ["Mo", 0.1822, 0.1443, 0.0615], ["S", 0.8498, 0.8115, 0.0044], ["S", 0.8482, 0.812, 0.1181], ["Mo", 0.3493, 0.4787, 0.0612], ["S", 0.0165, 0.1452, 0.0041], ["S", 0.0162, 0.1451, 0.1185], ["Mo", 0.5165, 0.8119, 0.0618], ["S", 0.1827, 0.4787, 0.0042], ["S", 0.1835, 0.4787, 0.1184], ["Mo", 0.5164, 0.3123, 0.0619], ["S", 0.1833, 0.9761, 0.0056], ["S", 0.1819, 0.9779, 0.119], ["Mo", 0.6822, 0.6445, 0.0614], ["S", 0.3496, 0.3111, 0.0045], ["S", 0.3484, 0.3118, 0.1187], ["Mo", 0.8498, 0.9791, 0.0612], ["S", 0.5162, 0.6457, 0.0043], ["S", 0.5156, 0.6443, 0.1188], ["Mo", 0.6829, 0.1453, 0.0618], ["S", 0.3503, 0.8131, 0.0049], ["S", 0.3498, 0.8108, 0.1193], ["Mo", 0.8492, 0.4781, 0.0612], ["S", 0.5155, 0.1447, 0.0051], ["S", 0.5176, 0.1475, 0.1196], ["Mo", 0.0158, 0.8106, 0.0619], ["S", 0.6823, 0.4781, 0.0043], ["S", 0.6837, 0.4791, 0.1187], ["Mo", 0.0166, 0.3118, 0.0615], ["S", 0.6825, 0.9788, 0.0045], ["S", 0.6838, 0.9787, 0.1188], ["Ta", 0.479, 0.7593, 0.4614], ["N", 0.7021, 0.8082, 0.4838], ["O", 0.8249, 0.4831, 0.3453], ["Ta", 0.4929, 0.4427, 0.4259], ["Ta", 0.7529, 0.6699, 0.4989], ["O", 0.1571, 0.7381, 0.751], ["Ta", 0.5348, 0.2135, 0.243], ["O", 0.4203, 0.9697, 0.3284], ["O", 0.9301, 0.1533, 0.5318], ["Ta", 0.1216, 0.0701, 0.7252], ["N", 0.3827, 0.7293, 0.8085], ["Ta", 0.8818, 0.0002, 0.4899], ["O", 0.6817, 0.7023, 0.6526], ["O", 0.098, 0.1324, 0.3658], ["N", 0.5823, 0.834, 0.3982], ["O", 0.5586, 0.9544, 0.5102], ["Ta", 0.6496, 0.5505, 0.7114], ["O", 0.656, 0.6065, 0.3929], ["Ta", 0.5601, 0.3716, 0.5907], ["O", 0.0583, 0.6893, 0.3875], ["N", 0.2446, 0.7711, 0.2502], ["O", 0.2993, 0.741, 0.4505], ["O", 0.0184, 0.8991, 0.8404], ["O", 0.0778, 0.1734, 0.6816], ["Ta", 0.3404, 0.8548, 0.7711], ["O", 0.0558, 0.0291, 0.4688], ["N", 0.188, 0.9532, 0.6837], ["Ta", 0.8483, 0.8306, 0.7971], ["N", 0.1607, 0.4479, 0.7389], ["Ta", 0.8579, 0.0605, 0.6821], ["N", 0.753, 0.314, 0.2467], ["O", 0.4572, 0.0178, 0.7297], ["Ta", 0.9792, 0.321, 0.4865], ["N", 0.5319, 0.7798, 0.2947], ["N", 0.3412, 0.2126, 0.7192], ["O", 0.661, 0.9358, 0.6785], ["Ta", 0.4617, 0.4123, 0.2823], ["O", 0.1841, 0.4422, 0.6265], ["O", 0.0275, 0.5219, 0.4866], ["O", 0.199, 0.1118, 0.9073], ["N", 0.796, 0.9697, 0.3392], ["N", 0.8632, 0.7791, 0.3375], ["O", 0.4135, 0.2132, 0.8388], ["O", 0.4099, 0.1292, 0.499], ["O", 0.8493, 0.611, 0.7168], ["Ta", 0.0784, 0.2758, 0.2577], ["Ta", 0.0353, 0.7348, 0.6996], ["O", 0.7838, 0.6619, 0.8325], ["N", 0.8613, 0.1106, 0.4402], ["O", 0.3302, 0.0599, 0.2291], ["O", 0.7101, 0.727, 0.7495], ["Ta", 0.8408, 0.7743, 0.6061], ["Ta", 0.7191, 0.0388, 0.3896], ["O", 0.6308, 0.2921, 0.5515], ["O", 0.1694, 0.8753, 0.482], ["O", 0.8853, 0.9563, 0.6317], ["Ta", 0.5013, 0.1406, 0.367], ["Ta", 0.1012, 0.6962, 0.4534], ["O", 0.2953, 0.9384, 0.8227], ["O", 0.9991, 0.8647, 0.7452], ["Ta", 0.2031, 0.0413, 0.8455], ["N", 0.4948, 0.2554, 0.3076], ["Ta", 0.446, 0.8777, 0.2743], ["N", 0.0025, 0.3294, 0.313], ["O", 0.7182, 0.5924, 0.5706], ["N", 0.01, 0.0731, 0.2597], ["N", 0.696, 0.1734, 0.3461], ["N", 0.2927, 0.2785, 0.4444], ["O", 0.1294, 0.9307, 0.3099], ["O", 0.5887, 0.4891, 0.487], ["O", 0.3704, 0.4161, 0.3596], ["O", 0.9005, 0.0172, 0.7439], ["N", 0.5148, 0.3647, 0.2221], ["Ta", 0.1696, 0.8995, 0.2476], ["O", 0.4443, 0.1896, 0.6225], ["Ta", 0.0681, 0.4154, 0.6786], ["O", 0.2789, 0.3785, 0.2644], ["O", 0.3704, 0.4553, 0.8075], ["O", 0.7906, 0.2744, 0.4902], ["Ta", 0.1973, 0.3093, 0.3932], ["Ta", 0.9821, 0.9873, 0.3203], ["O", 0.8985, 0.8424, 0.5426], ["Ta", 0.3436, 0.569, 0.7601], ["Ta", 0.3905, 0.3023, 0.7871], ["N", 0.8906, 0.6752, 0.4552], ["N", 0.4664, 0.5572, 0.7098], ["Ta", 0.59, 0.1292, 0.4935], ["Ta", 0.5231, 0.7332, 0.6721], ["O", 0.6031, 0.5879, 0.2991], ["Ta", 0.2497, 0.0689, 0.46], ["N", 0.5708, 0.0845, 0.4265], ["O", 0.1538, 0.4013, 0.5292], ["O", 0.0836, 0.3683, 0.4264], ["O", 0.0003, 0.8052, 0.2134], ["Ta", 0.3112, 0.5057, 0.5678], ["O", 0.4102, 0.4069, 0.5733], ["Ta", 0.6543, 0.7633, 0.3415], ["O", 0.635, 0.4383, 0.6551], ["O", 0.8837, 0.2452, 0.6765], ["O", 0.4153, 0.6519, 0.5261], ["Ta", 0.8571, 0.6439, 0.3801], ["O", 0.0508, 0.5755, 0.6742], ["O", 0.4183, 0.6747, 0.6175], ["O", 0.4266, 0.5797, 0.438], ["N", 0.5583, 0.0278, 0.2297], ["O", 0.5468, 0.3162, 0.4031], ["N", 0.18, 0.1462, 0.7925], ["O", 0.9797, 0.7504, 0.6321], ["O", 0.3084, 0.0532, 0.3992], ["Ta", 0.8336, 0.3343, 0.3113], ["O", 0.3951, 0.7489, 0.7179], ["Ta", 0.3792, 0.0927, 0.683], ["O", 0.5849, 0.4184, 0.7625], ["O", 0.7674, 0.9204, 0.832], ["O", 0.0202, 0.3224, 0.2046], ["H", 0.1825, 0.665, 0.2479], ["H", 0.9338, 0.8234, 0.1966], ["H", 0.6575, 0.0498, 0.2213], ["H", 0.8133, 0.3179, 0.2176], ["H", 0.3717, 0.7157, 0.8453], ["H", 0.7088, 0.5715, 0.822], ["H", 0.7878, 0.0155, 0.828], ["H", 0.2682, 0.1884, 0.927]]}, "definitions": "The barrier for holes is the channel's valence edge less the insulator's, and that for electrons is the insulator's conduction edge less the channel's. By our own rule, the glass's valence edge passes over one filled level for every 20 anions, which in oxides usually puts it 0.2 to 0.7 eV under the highest, and with nitrogen can put it further. Its conduction edge passes over up to as many empty levels that are spread over fewer than ten atoms.", "run_times": ["r²SCAN and HSE06 on the channel in our DFT code, 2 runs (3 to 12 atoms): 8 to 30 s each on 16 vCPUs (AMD EPYC, Intel Xeon).", "melt, quench and vibrations of the glass with PET-MAD, 6 runs (98 atoms): 1,614 to 2,679 s each on 4 vCPUs (AMD EPYC).", "r²SCAN relaxation of the glass in our DFT code, 6 runs (98 atoms): 198 to 735 s each on 16 vCPUs (AMD EPYC, Intel Xeon).", "levels of the glass in our DFT code, once with HSE06 and twice with dielectric-dependent PBE0, 6 runs (98 atoms): 195 to 745 s each on 16 vCPUs (AMD EPYC, Intel Xeon).", "melt and quench of the film with PET-MAD, 16 runs (123 atoms): 758 to 1,588 s each on 4 vCPUs (AMD EPYC, Intel Xeon).", "relaxation of the sheet on the film with PET-MAD and D3, 16 runs (159 atoms): 485 to 645 s each on 4 vCPUs (AMD EPYC).", "r²SCAN+rVV10 relaxation of the stack in our DFT code, 16 runs (159 atoms): 63 to 234 s each on 16 vCPUs (AMD EPYC, Intel Xeon)."]}